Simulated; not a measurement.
{"formula": "ScNiBi", "space_group": "F-43m", "property": "doping limits", "method": {"name": "r²SCAN supercells of the charged native defects, at one k-point, corrected for their size, and set against HSE06's band edges", "program": "VASP 6.6.1, with our DFT code for the band edges and the permittivity, and pydefect 0.10.1 for the correction", "known_error": "Where two crystals' limits differed by 0.75 eV or more, the one with the lower value had reached the higher measured carrier density in 26 of 26 p-type pairs, mostly against three oxides, and 36 of 47 n-type ones, and in wide gaps the limits can be too hopeful by 0.7 eV or more."}, "notes": ["A limit is the Fermi level at which the first of these native defects costs nothing, and says nothing of whether a dopant dissolves or is shallow.", "The remaining notes are on the crystal's structure and ground state.", "Without spin–orbit coupling, the gap in r²SCAN of a compound of Pb, Bi or Po can be far wider than the real one, as it is in PbTe and Bi₂Te₃."], "values": {"host_band_gap_eV": 0.26, "p_type_limit_above_valence_band_eV": -1.25, "n_type_limit_below_conduction_band_eV": -0.59, "growth_for_these_limits": "the best for each doping"}, "structure": {"cell": {"a": 6.21}, "sites": [["Sc", "4a", 0, 0, 0], ["Ni", "4c", 0.25, 0.25, 0.25], ["Bi", "4b", 0.5, 0.5, 0.5]], "relaxed_in": "r²SCAN", "starting_structure": "a calculated one from the Materials Project"}, "ground_state": {"method": "r²SCAN", "program": "our DFT code", "energy_above_hull_meV_per_atom": 0, "magnetic_order": "none"}, "notes_on_the_results": {"notes": ["The limits are from vacancies of Sc, Ni and Bi; interstitial Sc, Ni and Bi; the antisites Sc on Ni, Sc on Bi, Ni on Sc, Ni on Bi, Bi on Sc and Bi on Ni. Net charges are in brackets, with any spin. The elements' usual charges are no guide here, so each is taken with its electrons paired at growing charges of both signs, up to one that is too great for it, and beyond 4 only as far as its ions' full charges lead. One that involves only Sc keeps its usual charge, though. Unpaired electrons are tried where one of those states has a level for them. A listed state needn't be the defect's stable one anywhere in the gap, and at a high charge may include carriers that the host traps beside it. High spins are tried on an added Ni atom, but seldom on those around a defect. A defect that rebuilds its bonds in a way that wasn't calculated may cost less, which would make a limit too hopeful. The supercell has 48 atoms, and its images lie 10.8 Å apart. There, at one mean-value k-point, away from Γ, VASP relaxed 142 defect structures with PBEsol, and then, with r²SCAN, each defect's best at each charge that it held. A relaxation stops, often at its first step in the second functional, once it is predicted to gain under 4 meV more in the first or 8 meV in the second, and that gain is counted. One that runs out of steps may have up to 50 meV left. The size correction (after Kumagai and Oba) uses a static permittivity of 24.", "Aligned by the mean electrostatic potential, HSE06's valence-band top lies 0.02 eV below r²SCAN's, and its conduction-band bottom 0.01 eV below r²SCAN's, whose gap is 0.25 eV with the supercell's settings. These values leave out spin–orbit coupling, which narrows the ground state's gap by 0.05 eV. The chemical potentials are bounded by the crystal's competing phases, calculated in our DFT code with r²SCAN at 0 K. Any lower form of its own formula is ignored.", "p-type limit: −1.25 eV, counted from the valence-band top into the gap, and so inside the band. Only with the Fermi level there would interstitial Sc (3+) and interstitial Ni (2+, spin 1) cost nothing. This is in the growth that favours p-type doping most, with chemical potentials, counted from the elements at 0 K, of −1.81 eV for Sc, −0.30 eV for Ni and 0.00 eV for Bi, in equilibrium with elemental Bi.", "In that growth, with the Fermi level at the valence-band top, the formation energies, in the order in which the donors would pin it, are 3.74 eV for interstitial Sc (3+), 2.49 eV for interstitial Ni (2+, spin 1), 3.90 eV for Ni on Sc (3+), 5.29 eV for Bi on Ni (4+, spin 1/2), 3.03 eV for Ni on Sc (2+, spin 1/2), 4.88 eV for Bi on Ni (3+), 6.53 eV for Sc on Bi (4+), 5.65 eV for Sc on Bi (3+, spin 1/2), 5.78 eV for interstitial Bi (3+), 2.00 eV for interstitial Ni (+, spin 1/2), 6.26 eV for Sc on Ni (3+), 5.10 eV for Sc on Bi (2+, spin 1), 2.85 eV for Ni on Sc (+), 5.78 eV for Sc on Ni (2+, spin 1/2), 3.60 eV for Ni on Bi (+), 4.65 eV for Sc on Bi (+, spin 3/2), 4.68 eV for the Bi vacancy (+), 5.02 eV for Bi on Ni (+), 5.45 eV for Sc on Ni (+, spin 1) and 5.78 eV for interstitial Bi (+). Where a defect costs more at a greater charge, by these energies it never takes that charge with the Fermi level in the gap. Interstitial Sc (3+) has 4 Bi at 2.81 Å, 4 Sc at 2.87 Å and 6 Ni at 3.03 Å.", "n-type limit: −0.59 eV, counted from the conduction-band bottom into the gap, and so inside the band. Only with the Fermi level there would the Sc vacancy (3−) and Ni on Bi (4−, spin 1/2) cost nothing. This is in the growth that favours n-type doping most, with chemical potentials, counted from the elements at 0 K, of −0.69 eV for Sc, −0.41 eV for Ni and −1.01 eV for Bi, in equilibrium with solid ScBi from our own calculations. The limit depends on how stable solid ScBi really is, for which only a predicted structure was used.", "In that growth, with the Fermi level at the conduction-band bottom, the formation energies, in the order in which the acceptors would pin it, are 1.78 eV for the Sc vacancy (3−), 2.37 eV for Ni on Bi (4−, spin 1/2), 2.13 eV for Ni on Bi (3−, spin 1), 1.79 eV for Sc on Bi (2−), 2.03 eV for the Sc vacancy (2−, spin 1/2), 2.04 eV for Ni on Bi (2−, spin 3/2), 3.37 eV for Ni on Sc (3−), 3.68 eV for the Bi vacancy (3−, spin 1), 3.13 eV for Ni on Sc (2−, spin 1/2), 3.42 eV for the Bi vacancy (2−, spin 3/2), 2.00 eV for Sc on Bi (−, spin 1/2), 2.25 eV for Ni on Bi (−, spin 1), 3.25 eV for Ni on Sc (−, spin 1), 3.49 eV for the Bi vacancy (−, spin 1), 4.66 eV for Sc on Ni (−), 6.29 eV for Bi on Ni (−) and 7.31 eV for interstitial Bi (−). Where a defect costs more at a greater charge, by these energies it never takes that charge with the Fermi level in the gap. Around the Sc vacancy (3−), its 4 nearest Ni (at first 2.69 Å away) move about 0.15 Å outwards, and its 6 nearest Bi (at first 3.10 Å away) move about 0.1 Å inwards.", "The Ni vacancy (2+), the Ni vacancy (+), the Bi vacancy (3+), the Bi vacancy (2+), Sc on Bi (6+), Sc on Bi (5+), Ni on Bi (3+), Ni on Bi (2+), Bi on Sc (2+) and Bi on Sc (+) are left out, since each doesn't hold that charge here, and takes electrons from the valence band or from distant atoms. Interstitial Bi (2+), Bi on Ni (2+), the Ni vacancy (2−), the Ni vacancy (−), interstitial Ni (2−), interstitial Ni (−), interstitial Bi (3−), interstitial Bi (2−), Sc on Ni (3−), Sc on Ni (2−), Sc on Bi (4−), Sc on Bi (3−), Bi on Sc (2−), Bi on Sc (−), Bi on Ni (3−) and Bi on Ni (2−) are left out, since each doesn't hold that charge here, and gives electrons to the conduction band or to distant atoms. A hole or an electron in a wide orbital that is made of a band's own states is taken to move with that band's edge from r²SCAN to HSE06. The formation energies above include that change, which is −0.02 eV for interstitial Bi (+), 0.05 eV for Sc on Bi (2+, spin 1), 0.14 eV for Sc on Bi (4+), 0.07 eV for Sc on Bi (3+, spin 1/2), 0.02 eV for Sc on Bi (+, spin 3/2), 0.09 eV for Ni on Sc (+), 0.09 eV for Ni on Sc (3+), 0.05 eV for Ni on Sc (2+, spin 1/2), −0.02 eV for Bi on Ni (+), −0.02 eV for Bi on Ni (3+), 0.02 eV for the Sc vacancy (2−, spin 1/2), −0.02 eV for the Bi vacancy (3−, spin 1), −0.03 eV for Sc on Ni (−), −0.01 eV for Sc on Bi (−, spin 1/2), −0.02 eV for Ni on Bi (4−, spin 1/2) and −0.03 eV for Bi on Ni (−). Far inside a band, a charge state that wasn't calculated can form first. So may one that the defect doesn't hold at the band's edge. Such a limit can therefore be too hopeful, by up to about 1 eV."]}, "run_times": {"this_property": ["Our DFT code, r²SCAN single point (3 atoms, 6×6×6 k-mesh): 5 s on 4 vCPUs (AMD EPYC).", "Our DFT code, HSE06 single point with band energies (3 atoms, 6×6×6 k-mesh, bands at 1 k-point): 13 s on 16 vCPUs (AMD EPYC).", "Our DFT code, r²SCAN single point with band energies (3 atoms, 7×7×7 k-mesh, bands at 4 k-points): 6 s on 4 vCPUs (AMD EPYC).", "Our DFT code, r²SCAN DFPT Γ-point phonons, permittivity and Born charges with their ground state (3 atoms, 7×7×7 k-mesh, further k-points of its own for the field's response): 20 s on 4 vCPUs (AMD EPYC).", "pydefect, finite-size charge corrections, 190 runs: 1 to 3 s each on 4 vCPUs, summing to 6.7 min.", "Its runs, timed or not, include those on the perfect crystal, and any on an element, but not those behind its hull of competing phases."]}}